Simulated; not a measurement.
{"formula": "Sr2V0.733Rh0.267O4", "space_group": "I4/mmm", "property": "random alloy", "of": {"alloy": "Sr2V1-xRhxO4", "x": 0.267}, "method": {"name": "r²SCAN+U (U = 1 eV on V) on a special quasirandom cell of 105 atoms, at 0 K and without the entropy of mixing; the gap is HSE06's without spin–orbit coupling, from that cell's highest filled level to its lowest empty one", "program": "The DFT code, and icet 4.0 for the arrangement", "known_error": "In our tests on seven magnetic oxides of Ti or V, HSE06's gap was 0.9 to 2.2 eV wider than the measured one."}, "notes": ["The gap is that of one small arrangement, whose outermost levels may lie on a few atoms, so it can differ in a larger cell.", "In our tests two codes' mixing energies differed by up to 1.3 meV per atom, which here would be 0.05 eV in the interaction parameter.", "HSE06 can hold up the moments of an open d shell, and open a false gap in a compound that is really a metal, or make a real gap far too wide.", "r²SCAN+U can choose the wrong magnetic order for an end member, or give one to a crystal that really has none.", "The cell holds only 4 Rh atoms, so it is a rough stand-in for a random alloy.", "The distances are means over each shared site's 6 nearest atoms.", "Our list of phases has no other structure of this formula, so none was compared."], "caution": "Some of these results are doubtful; see the notes after them.", "values": {"band_gap_eV": 1.51, "mixing_energy_meV_per_atom": -26.6, "interaction_parameter_eV_per_shared_site": -0.951, "formation_energy_eV_per_atom": -2.845, "net_spin_moment_μB_per_atom": 0.07, "mean_sizes_of_spin_moments_in_atomic_spheres_μB": {"V": 0.51}, "density_g_per_cm3": 5.42, "volume_Å3_per_atom": 13.3, "volume_above_vegards_law_percent": -1.0, "mean_nearest_neighbour_distances_Å": {"V–O": 1.92, "Rh–O": 2.02}}, "structure": {"cell": {"a": 3.847, "c": 12.579}, "sites": [["Sr", "4e", 0, 0, 0.3554], [{"V": 0.733, "Rh": 0.267}, "2a", 0, 0, 0], ["O", "4c", 0, 0.5, 0], ["O", "4e", 0, 0, 0.158]], "relaxed_in": "r²SCAN+U", "starting_structure": "one between the relaxed Sr2VO4 and Sr2RhO4, both begun in the structure of Sr2VO4, which is a measured one from the Crystallography Open Database"}, "ground_state": {"method": "r²SCAN+U", "program": "dft", "energy_above_hull_meV_per_atom": 70}, "notes_on_the_results": {"notes": ["By a learned potential, Sr2RhO4 would distort in this structure and gain 15 meV per atom. Its energy and volume leave that out, while the alloy's cell was free to distort, so the mixing energy may be too low, and the departure from Vegard's law may be the distortion's.", "Among measured and predicted phases the hull is of Sr3V2O8 (R-3m), SrO (Fm-3m), Sr4RhO6 (R-3c) and Rh, and lies 97 meV per atom below the end members in this structure, from which the mixing energy is taken.", "The cell's spins were started in the ferromagnetic order that was found for Sr2RhO4, with its ions' orbitals filled as in the end members. Another cell, which was started in Sr2VO4's order, gave a mixing energy of −24.4 meV per atom, at x = 0.25. No other start was tried, so a lower state may exist, and a real alloy's spins may be disordered. The mixing energy is taken from each end member's own lowest state, which for Sr2VO4 is antiferromagnetic.", "A U can give moments to a compound with one d electron that really has none, as it does the metal SrVO₃, and VO₂, whose ions really pair. An end member here has similarly small moments, so the alloy's values may share that doubt.", "The structure is the supercell's average, in Sr2VO4's symmetry, and the atoms lie up to 0.23 Å from its sites. A learned potential took the relaxation's first steps, and DFT finished it.", "The formation energy is relative to fcc Sr (ferromagnetic in r²SCAN, unlike the real metal; the moments lower it by about 8 meV per atom), V's fitted energy, fcc Rh and O₂'s fitted energy."]}, "run_times": {"this_property": ["r²SCAN+U single point, 18 runs: from 4 s (14 atoms, 36 k-points, spin-polarised, light settings) to 1.7 min (7 atoms, 100 k-points, spin-polarised) on 4 vCPUs, summing to 6.1 min.", "r²SCAN+U single point, 5 runs (14 atoms, spin-polarised): from 8 s (144 k-points, light settings) to 76 s (256 k-points) on 16 vCPUs (AMD EPYC), summing to 2.5 min.", "r²SCAN+U single point, 2 runs (80 k-points, spin-polarised): 42 min (105 atoms) and 80 min (112 atoms) on 32 vCPUs.", "r²SCAN+U search for the lowest filling of the orbitals, 5 runs (spin-polarised, light settings): from 6 s to 3.7 min (both of those: 14 atoms, 3×3×3 k-mesh) on 4 vCPUs (AMD EPYC), summing to 6.1 min.", "r²SCAN+U relaxation (7 atoms, 243 k-points, spin-polarised, 7 steps): 40 s on 4 vCPUs (AMD EPYC).", "r²SCAN+U relaxation, 5 runs (14 atoms, spin-polarised): from 20 s (120 k-points, 3 steps) to 18 min (120 k-points, 17 steps) on 16 vCPUs (AMD EPYC), summing to 21 min.", "r²SCAN+U relaxation, 2 runs (spin-polarised): 57 min (112 atoms, 48 k-points, 6 steps) and 68 min (105 atoms, 36 k-points, 7 steps) on 32 vCPUs (AMD EPYC).", "r²SCAN+U relaxation, with its SCF unconverged (14 atoms, 120 k-points, spin-polarised, 5 steps): 1.9 min on 16 vCPUs (AMD EPYC).", "r²SCAN+U relaxation, with its SCF unconverged (105 atoms, 36 k-points, spin-polarised): 59 min on 32 vCPUs (AMD EPYC).", "r²SCAN+U single point with band energies, 3 runs (14 atoms, 200 k-points, spin-polarised): from 14 s (bands at 128 k-points) to 18 s (bands at 37 k-points) on 16 vCPUs (AMD EPYC), summing to 47 s.", "r²SCAN+U single point with band energies, 2 runs (105 atoms, 80 k-points, spin-polarised): 1.7 h (bands at 38 k-points) and 1.8 h (bands at 97 k-points) on 32 vCPUs (Intel Xeon).", "The learned potential PET-MAD, first guess at the structure, which DFT may not use (7 atoms): 7 s on 4 vCPUs (Intel Xeon).", "r²SCAN single point, 11 runs: from 3 s (7 atoms, 288 k-points, light settings) to 22 s (14 atoms, 144 k-points, spin-polarised, light settings) on 4 vCPUs (AMD EPYC), summing to 2.0 min.", "r²SCAN single point, 5 runs (spin-polarised): from 6 s (14 atoms, 144 k-points, light settings) to 52 s (14 atoms, 128 k-points, light settings) on 16 vCPUs (AMD EPYC), summing to 1.8 min.", "r²SCAN relaxation, 2 runs (7 atoms, spin-polarised, 5 steps): 20 s (400 k-points) and 26 s (972 k-points) on 16 vCPUs (AMD EPYC).", "r²SCAN single point with band energies (7 atoms, 972 k-points, bands at 210 k-points, spin-polarised): 10 s on 16 vCPUs (AMD EPYC).", "The learned potential PET-OMat, relaxations of the shaken end members, with the choice of their supercell, 2 runs: 48 s (105 atoms) and 56 s (112 atoms) on 4 vCPUs (Intel Xeon).", "icet and the learned potential PET-OMat, search for a special quasirandom structure, and its relaxation to start DFT from, 2 runs: 48 s (105 atoms) and 1.9 min (112 atoms) on 4 vCPUs (Intel Xeon).", "r²SCAN+U relaxation, unconverged, 9 runs (spin-polarised, 6 steps): from 63 min (105 atoms, 36 k-points) to 6.7 h (112 atoms, 48 k-points) on 32 vCPUs, summing to 25 h.", "HSE06 single point with band energies, 2 runs (105 atoms, 4 k-points, bands at 1 k-point, spin-polarised): 63 min to 1.8 h each on 32 vCPUs (AMD EPYC).", "PBEsol+U single point, 2 runs (105 atoms, 4 k-points, spin-polarised): 2.2 to 6.4 min each on 16 vCPUs (AMD EPYC).", "PBEsol+U single point (105 atoms, 4 k-points, spin-polarised): 27 min on 32 vCPUs (Intel Xeon).", "PBEsol+U search for the lowest filling of the orbitals (105 atoms, 4 k-points, spin-polarised, light settings): 39 min on 16 vCPUs (AMD EPYC).", "Together these used 1208 vCPU-hours.", "Its runs, timed or not, include those on its pure end members."]}}